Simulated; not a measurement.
{"film": "NiAl", "face": "NiAl(110)", "precursor": "Ni(CO)4", "co_reactants": ["Al(CH3)3", "H2"], "about": "A calculated cycle of thermal atomic layer deposition (ALD), in growth on one face of the film itself, so it says nothing of nucleation on another material. Its values are calculated, and use a measurement only where they say so. The precursor and the process may never have been tried, and volatility wasn't calculated. * marks an adsorbed species, (g) a gas and (s) a solid. Formulas show which atoms are joined, and no multiple bonds.", "caveat": "In rev-vdW-DF2's tests of this slab with Cl, CO and an adatom, a finer k-mesh than the energies' moved an energy of adsorption by up to 0.02 eV (1.2%), a wider cell (where the site was the same) by 0.01 eV (1.1%), and more held layers by 0.04 eV (2.9%), where the percentages are of those energies' mean size.", "series": ["Thermal ALD on NiAl(110) with Al(CH3)3 and then H2, in which the metal's precursor changes", "Thermal ALD on NiAl(110) from Ni(CO)4, in which the co-reactant changes", "Thermal ALD from Ni(CO)4 and Al(CH3)3 and then H2, in which the film or its face changes"], "conditions": "Ni(CO)4 at 10 Pa for 2 s, then Al(CH3)3 at 100 Pa for 10 s, then H2 at 100 Pa for 10 s, each followed by 5 s in vacuum. Single Al(CH3)3 units are in equilibrium with larger molecules, which are taken to land as such units with no barrier.", "method": {"slab": "The slab was cut from the crystal at rev-vdW-DF2's lattice (a = 2.881 Å), and is 6.2 Å thick, with its lowest 50% of atoms held and Al and Ni outermost. In rev-vdW-DF2 it had the lowest surface energy of 8 endings of 5 low-index faces that aren't polar, each in its smallest cell, at chemical potentials midway between those of the film's equilibria with its two neighbouring solids.", "dft": "Plane-wave PAW DFT in our DFT code. Each adsorbed fragment and each step was calculated alone on a slab about 11 to 14 Å wide. Learned potentials proposed poses and paths, and rev-vdW-DF2 gave the structures and the adsorbates' harmonic vibrations. r²SCAN+rVV10, optB88-vdW and RPBE are single points on those. optB88-vdW is close kin to rev-vdW-DF2, so their agreement shows little. RPBE has no dispersion, and can leave a molecule unbound on those structures, which acts as a false barrier to its landing, so its kinetics means little for bulky precursors.", "network": "The steps were listed by rule: the loss of each ligand, the scissions of small fragments, chosen transfers of H and of ligands, and the ways to volatile products. A step outside that list may be faster. A metal complex or silane that any of our cycles doses is taken only in the pose in which it lands, even where a step makes it on the face. Some have a form that is lower by 0.2 to about 2 eV, so such a step can be far too slow. No step here joins C* to C2*, which can matter. The co-reactant by itself runs on all this cycle's steps, which depend on the precursor's ligands, so its own deposit, and whether growth counts as self-limited, can differ greatly between cycles on one face.", "rates": "Harmonic transition-state theory, on the adsorbates' own modes less a saddle's lowest, with those under 50 cm⁻¹ raised to that, and ideal gases with their full entropy. There's no tunnelling, and equivalent paths count once. Diffusion and a molecule's landing in its adsorbed state are assumed to have no barrier. An atom joins or leaves a solid, with no barrier, as a bare adatom. On a flat face a lone one usually lies well above the solid, so the last ligand may leave more easily at a real step or island. A metal atom can also do so with one of the face's O, as at a kink, and in a further run with one halogen. Either can give etching, which may or may not be real. Where DFT's layers of a compound film's own elements, or of Al or Zn, gather into islands, atoms also pass straight between those and the solids, which can speed etching as well as growth, though a step's values are a lone adatom's. Other atoms first have to leave theirs.", "simulation": "Our own mean-field rate equations, with 15 sites a nm² and nothing fitted to measurements, ran from the clean face for up to 100 cycles. Residues can go on building up for thousands, so even a growth that isn't marked as still changing may later fall, or stop. By-products never return, one with a metal, Si or B but no C or H leaves no faster than its vapour pressure in that functional allows (where it isn't also a reactant, and the calculated solids and 100 Pa of O2 can make it up; RPBE's is often many powers of ten above the others', and can give false etching), and the face keeps its structure. In a cycle, residues stay on top and block the face, and a solid that their chemical potentials favour is only noted. The precursor was also run by itself, on the steps that all its cycles on this face share, and once more with its metal's carbides, nitrides, oxides and phosphides free to grow and one atomic layer of the film within reach. Any carbon of its own can also become graphite, with no barrier, in a third such run, and in no other. In those three its own O, and its N except on a nitride, are crowded as its other fragments are. No other solid has a surface of its own, so the model can miss the growth of an oxide that ends a real window. The cycles ended sooner only where they repeated exactly, or were very slow to integrate. Any others are marked as still changing if their deposit varied by over 5% plus 0.005 atoms a nm² in the last 30, unless they swing. A swing's mean can depend on the time steps. The metal and each calculated compound of the film's two elements can grow, with no barrier to nucleation or to mixing, though a bare metal atom reaches a compound only through its pure solid, and one atomic layer of the earlier film can react in each cycle, or in the whole of a reactant's run by itself. Many windows rest on that depth. Bare foreign adatoms that are under 1e-20 a site name no solid, unless the face also holds islands of them, or bare carbon chains.", "crowding": "A fragment's binding weakens as in DFT's layers of it, or of one with the same two or more atoms other than H, and steeply beyond the densest, which a small cell can make too sharp for a large ligand. Any other, and NH3, is raised by the layer's spreading pressure times its van der Waals footprint, and if it's volatile by at most its binding. Any attraction in DFT's layers is left out, unless single atoms gather into islands. A gas with a calculated vapour pressure counts as volatile above 1e-4 Pa, a sharp switch that can itself start or stop the growth. Only this cycle's own layers lend their curves, so another cycle on this face may crowd the same fragment differently. A molecule that may lie on top of the layer takes almost no room, so one that evaporates slowly can pile up past a layer. A metal complex's saddle is raised as its reactants are, and any other by the mean of its two sides. There are no hydrogen bonds between unlike species, so NH3 and H2O are hindered too much. In 5678 of our rev-vdW-DF2 calculations of a fragment or a saddle in a layer of another, made after this rule was chosen, the mean rise was 0.52 eV, and 0.80 eV by this rule, whose mean error was 0.50 eV (77% of the rises' mean size). 40% of those layers were of O, CO, Cl or F, and 75% on pure metals. A full layer can jam, since a step's products need their whole size in it, which can give a false lack of growth. Growth can be very sensitive to those sizes: making one residue 7% smaller cut one cycle's a hundredfold, and giving fragments that differ only in H their own sizes, in place of one, moved some onsets by over 200 K, in several functionals alike. The model also assumes that H crowds only H, that bare metal atoms crowd only each other, that a co-reactant's own O, N, halogen, Si, B, Al or Zn species crowd only each other (but for O beside a halide or oxide precursor), and that all the rest crowd each other. In DFT's layers those groups do crowd each other. The assumption stands in for a real layer's defects and for reactions on top of it, so the groups' amounts can add up to more than a real face holds. One further run has a single group."}, "checks_against_measurements": ["This model missed our pass mark against published processes (70% of each outcome right, and temperatures within 50 K, better than guessing their median and 75% in order). So did an earlier version, whose cases guided its changes. It ran at its own doses, on flat faces, and is fitted to no case, but wasn't built blind to any. Growth counted, self-limited or not, at any temperature that the paper tried, unless one foreign solid stayed favoured. The figures are rev-vdW-DF2's. Its new cases are too few for a pass. Of 6 processes that grew the metal, it grew it in 3, but all of those are just old cases with one more dose. In 6 that grew an oxide or a nitride, it grew no metal, but nothing else either. For 7 precursors, its temperatures of decomposition were a mean 219 K from the published ones (42% of the absolute temperature; +162 K with its sign), or 120 K (23%; +40 K) if their carbon can become graphite, against 85 K for guessing their median. Many of the published ones are only upper bounds, and one is disputed. On the old cases, which are no test of the changes, it grew the metal in 19 of the 24 that did (RPBE in 4, and rev-vdW-DF2 in 2 if every adsorbate crowds every other), and wrongly in 3 of the 11 that didn't. It was off by 78 K (16%; +58 K) in 18 lowest reported temperatures of growth, against 47 K for guessing, and by 267 K (50%; +255 K) in 8 of decomposition, or 126 K (24%; +37 K) with graphite, against 86 K. Temperatures outside 50 to 650 °C count as those ends, and without graphite 9 of the 15 precursors didn't decompose below 650 °C. Most of the processes that grew the metal burn the ligands of Ru, Rh or Ir, and none confirms the model's growth from a chloride, or of a silicide or an aluminide.", "Against the tabulated enthalpies of 26 whole reactions of 12 precursors (halides, carbonyls and RuO₄), for each molecule of precursor, the mean absolute error was 1.57 eV (47% of the mean size) in rev-vdW-DF2, 1.59 (47%) in r²SCAN+rVV10, 1.94 (57%) in optB88-vdW and 1.76 (52%) in RPBE. Every one was too far uphill in every method, so the methods' spread doesn't show this error. VASP repeated three of them in all but RPBE, and was a further 0.05 to 0.36 eV uphill (2% to 13% of the error). In rev-vdW-DF2, 93 differences between them of over 0.3 eV (5.1 on average) were 15% off, and 95% had the right sign. So rev-vdW-DF2 missed our pass mark (0.5 eV and 15%). For 3 that burn two precursors' ligands, the mean absolute error was 5.53 eV (8.9% of the mean size) in rev-vdW-DF2, 4.46 (7.1%) in r²SCAN+rVV10, 5.67 (9.1%) in optB88-vdW and 4.88 (7.8%) in RPBE. So rev-vdW-DF2 missed our pass mark (the same).", "Against 15 barriers of small molecules on Ru, Rh, Ir and NiAl, derived from measurements (three are those of functionals that match molecular beams, one of them RPBE), the mean absolute error was 0.41 eV (46% of the mean size) in rev-vdW-DF2, 0.50 (55%) in r²SCAN+rVV10, 0.35 (39%) in optB88-vdW and 0.16 (18%) in RPBE. On average rev-vdW-DF2 put the 7 from the gas 0.56 eV (77%) too low, the 5 splittings on the surface 0.29 eV (31%) too low and the 3 recombinations 0.28 eV (22%) too high. In rev-vdW-DF2, 29 differences between them of over 0.2 eV (0.87 on average) were 58% off, and 86% had the right sign. So rev-vdW-DF2 missed our pass mark (0.2 eV and 25%, with differences under 50% off and 85% right in sign). RPBE met it. Trends between faces are barely tested. No measured case had a halogen, a precursor or a large ligand, or was on Mo or a silicide.", "Against 9 binding energies of H, O and small molecules on Ru, Rh and Ir, derived from measurements, the mean absolute error was 0.33 eV (29% of the mean size) in rev-vdW-DF2, 0.49 (43%) in r²SCAN+rVV10, 0.33 (29%) in optB88-vdW and 0.29 (25%) in RPBE. In rev-vdW-DF2, all of them were too strong. RPBE's error is mostly that of NH₃ and two alkanes, which it binds too weakly or not at all. In rev-vdW-DF2, 7 differences between them of over 0.2 eV (0.61 on average) were 25% off, and 100% had the right sign. So rev-vdW-DF2 missed our pass mark (0.2 eV and 25%, with differences under 50% off and 85% right in sign). Trends between faces are barely tested. No measured case had a halogen, a precursor or a large ligand, or was on Mo or a compound."], "this_network": {"fragments": 46, "steps": {"with a saddle": 67, "with no saddle on their lowest proposed path": 1, "dropped, since a fragment of theirs falls apart by itself": 1}, "layers": 13}, "how_steps_are_given": "Each functional's list is the reaction energy and the barrier (electronic, in eV), and log10 of the rate constant per second at 200, 300 and 400 °C. All are for the bare face, and count from reactants that lie apart, so crowding changes them. A rate is the constant times each reactant's coverage, and a landing's is for one site at its dose's pressure. The bonds and the prefactor are rev-vdW-DF2's, and the prefactor goes with the electronic barrier at 300 °C. The lists of fastest steps rank only scissions, chosen transfers and desorption, and not additions or most other reverse steps, which may be faster.", "cycle": {"simulation": "rev-vdW-DF2's at 50 °C", "outcome": "unlimited growth, off the film's composition, with solid C favoured", "its last cycle's balance for each Ni atom, to two figures, without traces but with side reactions, which an endless supply of gas can make huge": "Ni(CO)4(g) → Ni(s) + 4 CO(g)", "route": "One closed route along that cycle's net flows, for one unit of Ni. Others run beside it, so its net reaction needn't be the balance. On balance this route takes up no Al(CH3)3 and H2.", "net": {"reaction": "Ni(CO)4(g) → Ni(s) + 4 CO(g)", "electronic energy, and free energy at 200, 300 and 400 °C with each gas at 1 bar, in eV": {"rev-vdW-DF2": [2.85, 0.69, 0.28, -0.12], "r²SCAN+rVV10": [2.96, 0.81, 0.4, 0.0], "optB88-vdW": [2.76, 0.6, 0.19, -0.21], "RPBE": [2.65, 0.5, 0.09, -0.31]}, "agreement": "The functionals agree on the sign at 300 °C, where they differ by up to 0.31 eV, or 129% of its mean size.", "by_other_methods": {"about": "Enthalpy at 298 K, partly from measurement. The gases and the solid's free atoms are in each method, in Gaussians, with rev-vdW-DF2's vibrations. The atoms condense by their elements' measured enthalpies of sublimation (CRC Handbook, 2000), and a compound forms from its elements in rev-vdW-DF2. It has no spin–orbit coupling, whose lowering of a heavy atom would put deposition further downhill. No rate or simulation uses it. Against the tabulated enthalpies of 12 reductions of gaseous halides and oxides by H₂, the mean absolute error was 0.46 eV (20% of the mean size) in ωB97M-V, 0.55 (23%) in ωB97M(2) and 0.35 (15%) in CCSD(T). So ωB97M-V missed our pass mark (0.5 eV and 15%). On the 26 reactions by which the slabs' methods were checked, the mean absolute error was 0.72 eV (21% of the mean size) in ωB97M-V, 0.85 (25%) in ωB97M(2) and 0.32 (9.4%) in CCSD(T). On the 3 that burn ligands, the mean absolute error was 1.68 eV (2.7% of the mean size) in ωB97M-V, 1.68 (2.7%) in ωB97M(2) and 0.32 (2.1%) in CCSD(T) (on the 1 that gave a value). No scored case had Rh or Ir. The double hybrid ωB97M(2) can break down on Ni and Co complexes: it gives 4.0 eV for Ni(CO)4 → Ni + 4 CO, over twice CCSD(T)'s 1.9. No scored case had Co.", "enthalpy_at_25_°C_eV": {"CCSD(T)": 1.86, "ωB97M-V": 0.74, "ωB97M(2)": 4.01}}}, "doses": [{"dose": "Ni(CO)4", "sum": "Ni(CO)4(g) → Ni(s) + 4 CO(g)", "steps": [{"step": "Ni(CO)4(g) → Ni(CO)4*", "rev-vdW-DF2": [-1.73, 0.0, 3.8, 3.7, 3.7], "r²SCAN+rVV10": [-2.12, 0.0, 3.8, 3.7, 3.7], "optB88-vdW": [-1.66, 0.0, 3.8, 3.7, 3.7], "RPBE": [-0.4, 0.0, 3.2, 2.7, 2.3]}, {"step": "Ni(CO)4* → Ni(CO)3* + CO*", "note": "Its lowest proposed path had no saddle. Any further barrier is the height of a pose on that path over the lowest one.", "rev-vdW-DF2": [-0.43, 0.0, 13.0, 13.1, 13.1], "r²SCAN+rVV10": [-0.44, 0.0, 13.0, 13.1, 13.1], "optB88-vdW": [-0.4, 0.0, 13.0, 13.1, 13.1], "RPBE": [-0.5, 0.0, 13.0, 13.1, 13.1], "log10_prefactor": 13.1}, {"step": "Ni(CO)3* → Ni(CO)2* + CO*", "rev-vdW-DF2": [-0.02, 0.28, 9.8, 10.3, 10.7], "r²SCAN+rVV10": [0.02, 0.28, 9.7, 10.2, 10.6], "optB88-vdW": [-0.04, 0.28, 9.8, 10.3, 10.6], "RPBE": [-0.12, 0.29, 9.7, 10.2, 10.6], "bonds_at_the_saddle": "Ni–C 2.75 Å", "log10_prefactor": 12.7}, {"step": "Ni(CO)2* → Ni(CO)* + CO*", "rev-vdW-DF2": [0.39, 0.53, 7.2, 8.2, 8.9], "r²SCAN+rVV10": [0.39, 0.55, 7.0, 8.0, 8.8], "optB88-vdW": [0.38, 0.51, 7.5, 8.4, 9.1], "RPBE": [0.28, 0.47, 7.9, 8.8, 9.4], "bonds_at_the_saddle": "Ni–C 2.50 Å", "log10_prefactor": 12.9}, {"step": "Ni(CO)* → Ni* + CO*", "rev-vdW-DF2": [0.45, 0.68, 5.1, 6.3, 7.2], "r²SCAN+rVV10": [0.44, 0.65, 5.4, 6.6, 7.4], "optB88-vdW": [0.48, 0.73, 4.5, 5.9, 6.8], "RPBE": [0.55, 0.85, 3.2, 4.8, 5.9], "bonds_at_the_saddle": "Ni–C 2.75 Å", "log10_prefactor": 12.3}, {"step": "CO* → CO(g)", "times": "4", "rev-vdW-DF2": [1.29, 1.29, 2.7, 4.9, 6.4], "r²SCAN+rVV10": [1.47, 1.47, 0.7, 3.3, 5.0], "optB88-vdW": [1.23, 1.23, 3.2, 5.3, 6.8], "RPBE": [0.92, 0.92, 6.5, 8.0, 9.1], "log10_prefactor": 16.2}, {"step": "Ni* → Ni(s)", "reaction_energy_eV": {"rev-vdW-DF2": -0.96, "r²SCAN+rVV10": -1.2, "optB88-vdW": -0.92, "RPBE": -0.87}}]}]}, "competing_reactions": {"fastest_steps_of_each_reactant_and_ligand": {"Ni(CO)4*": [{"step": "Ni(CO)4* → Ni(CO)3* + CO*", "values": "as above"}, {"step": "Ni(CO)4* → Ni(CO)4(g)", "rev-vdW-DF2": [1.73, 1.73, -0.6, 2.5, 4.6], "r²SCAN+rVV10": [2.12, 2.12, -4.8, -1.0, 1.6], "optB88-vdW": [1.66, 1.66, 0.1, 3.0, 5.1], "RPBE": [0.4, 0.4, 13.0, 13.1, 13.1], "log10_prefactor": 17.7}], "Al(CH3)3*": [{"step": "Al(CH3)3* → Al(CH3)2* + CH3*", "rev-vdW-DF2": [-0.11, 0.13, 11.9, 12.1, 12.2], "r²SCAN+rVV10": [-0.26, 0.06, 12.5, 12.6, 12.7], "optB88-vdW": [0.0, 0.21, 11.0, 11.4, 11.6], "RPBE": [-0.08, 0.19, 11.2, 11.6, 11.8], "bonds_at_the_saddle": "Al–C 2.90 Å", "log10_prefactor": 13.2}, {"step": "Al(CH3)3* → Al(CH3)3(g)", "rev-vdW-DF2": [0.91, 0.91, 8.6, 10.2, 11.2], "r²SCAN+rVV10": [1.08, 1.08, 6.8, 8.6, 9.9], "optB88-vdW": [0.93, 0.93, 8.4, 10.0, 11.0], "RPBE": [-0.05, 0.0, 13.0, 13.1, 13.1], "log10_prefactor": 18.2}], "H2*": [{"step": "H2* → H2(g)", "rev-vdW-DF2": [0.04, 0.04, 11.8, 11.7, 11.6], "r²SCAN+rVV10": [0.04, 0.04, 11.8, 11.7, 11.6], "optB88-vdW": [0.05, 0.05, 11.6, 11.6, 11.5], "RPBE": [-0.01, 0.0, 12.3, 12.1, 11.9], "log10_prefactor": 12.0}, {"step": "H2* → 2 H*", "note": "Its top is the highest of several saddles.", "rev-vdW-DF2": [-0.57, 0.21, 8.8, 9.0, 9.2], "r²SCAN+rVV10": [-0.86, 0.01, 10.9, 10.8, 10.7], "optB88-vdW": [-0.44, 0.33, 7.5, 8.0, 8.3], "RPBE": [-0.36, 0.38, 6.9, 7.5, 7.9], "bonds_at_the_saddle": "H–H 1.26 Å", "log10_prefactor": 10.9}], "CO*": [{"step": "CO* → CO(g)", "values": "as above"}, {"step": "CO* → C* + O*", "rev-vdW-DF2": [-0.24, 1.56, -4.3, -1.5, 0.4], "r²SCAN+rVV10": [-0.36, 1.58, -4.5, -1.7, 0.3], "optB88-vdW": [-0.36, 1.53, -4.0, -1.3, 0.7], "RPBE": [0.26, 2.04, -9.4, -5.7, -3.1], "bonds_at_the_saddle": "C–O 1.81 Å", "log10_prefactor": 12.2}], "CH3*": [{"step": "CH3* → CH2* + H*", "rev-vdW-DF2": [0.4, 0.87, 5.1, 6.5, 7.5], "r²SCAN+rVV10": [0.36, 0.89, 5.0, 6.4, 7.5], "optB88-vdW": [0.43, 0.92, 4.6, 6.1, 7.2], "RPBE": [0.53, 0.96, 4.2, 5.8, 6.9], "bonds_at_the_saddle": "C–H 1.88 Å", "log10_prefactor": 14.2}, {"step": "CH3* → CH3(g)", "rev-vdW-DF2": [1.69, 1.69, -0.5, 2.4, 4.4], "r²SCAN+rVV10": [1.69, 1.69, -0.6, 2.4, 4.4], "optB88-vdW": [1.59, 1.59, 0.5, 3.3, 5.2], "RPBE": [1.12, 1.12, 5.5, 7.4, 8.7], "log10_prefactor": 17.2}]}, "the_precursor_alone": {"about": "One dose and purge of the precursor on the clean face at 400 °C, in rev-vdW-DF2's simulation.", "gases_given_off_less_taken_up_per_nm2": {"CO(g)": 620000, "Ni(CO)4(g)": -160000, "CO2(g)": 0.017}, "left_on_each_nm2": {"Ni*": 1.7, "O*": 0.59, "C2*": 0.23, "C*": 0.16}, "one_of_its_routes": "Ni(CO)4(g) → Ni(s) + 4 CO(g)", "steps": [{"step": "Ni(CO)4(g) → Ni(CO)4*", "values": "as above"}, {"step": "Ni(CO)4* → Ni(CO)3* + CO*", "values": "as above"}, {"step": "Ni(CO)3* → Ni(CO)2* + CO*", "values": "as above"}, {"step": "Ni(CO)2* → Ni(CO)* + CO*", "values": "as above"}, {"step": "Ni(CO)* → Ni* + CO*", "values": "as above"}, {"step": "CO* → CO(g)", "times": "4", "values": "as above"}, {"step": "Ni* → Ni(s)", "values": "as above"}]}, "by_thermodynamics": {"about": "Each reactant's most favourable overall reaction by itself or with the film, whatever its rate, among the calculated solids and this network's gases, by rev-vdW-DF2's free energy at 300 °C.", "Ni(CO)4": {"reaction": "49/6 NiAl(s) + Ni(CO)4(g) → 11/6 Ni5Al3(s) + 4/3 Al2O3(s) + 4 C(s)", "electronic energy, and free energy at 200, 300 and 400 °C with each gas at 1 bar, in eV": {"rev-vdW-DF2": [-13.51, -11.48, -11.09, -10.68], "r²SCAN+rVV10": [-14.37, -12.34, -11.94, -11.54], "optB88-vdW": [-14.27, -12.24, -11.84, -11.44], "RPBE": [-9.69, -7.66, -7.27, -6.86]}, "agreement": "The functionals agree on the sign at 300 °C, where they differ by up to 4.67 eV, or 44% of its mean size."}, "Al(CH3)3": {"reaction": "2 NiAl(s) + Al(CH3)3(g) → Ni2Al3(s) + 3/4 C(s) + 9/4 CH4(g)", "electronic energy, and free energy at 200, 300 and 400 °C with each gas at 1 bar, in eV": {"rev-vdW-DF2": [-1.76, -2.04, -2.1, -2.16], "r²SCAN+rVV10": [-1.78, -2.06, -2.12, -2.18], "optB88-vdW": [-1.71, -1.98, -2.04, -2.1], "RPBE": [-1.58, -1.86, -1.92, -1.98]}, "agreement": "The functionals agree on the sign at 300 °C, where they differ by up to 0.20 eV, or 10% of its mean size."}, "H2": "none"}, "decomposition_in_the_gas": {"method": "Single points in Gaussian bases in our DFT code, on PBE0-D3(BJ) structures, for the single steps that a search with the learned potential OrbMol-v2 found likeliest. Saddles have transition-state theory's rates, and bonds that break without one a ceiling, from rejoining at every collision. The rates are for 10 Pa of the vapour in 100 Pa of N2, and are forward ones alone, so less is lost where the products rejoin. Surfaces, chains and routes of several steps aren't counted, and can be far faster. Against 5 measured rates of silanes' and aluminium alkyls' eliminations at high pressure, the rates were off by a mean factor of 18.1 in ωB97M-V, 19.8 in PBE0-D3(BJ) and 86.0 in r²SCAN-D4. As free-energy barriers, in ωB97M-V, 8 differences between them of over 0.2 eV (0.68 on average) were 29% off, and 100% had the right sign. So ωB97M-V missed our pass mark (tenfold, with differences under 50% off and 85% right in sign). No transition metal's rate was checked, nor the slowing at low pressure. These rates aren't in the simulation.", "Ni(CO)4": {"fastest_at_400_°C": "Ni(CO)4 → Ni(CO)3 + CO", "doubts": ["Some of these results are doubtful; see the notes after them."], "log10 of a ceiling on the calculated channels' forward rate per second at 200, 300 and 400 °C": {"ωB97M-V": [4.4, 5.4, 6.0], "PBE0-D3(BJ)": [3.4, 4.7, 5.5], "r²SCAN-D4": [1.8, 3.6, 4.7], "ωB97M(2)": [0.3, 2.5, 3.9], "CCSD(T)": [2.6, 4.2, 5.1]}, "notes_on_the_results": {"doubts": ["ωB97M-V's energy of Ni(CO)4 → Ni(CO)3 + CO is 29 kJ/mol below CCSD(T)'s 131 (both electronic), so the main value is unsure."]}}, "Al(CH3)3": {"fastest_at_400_°C": "Al(CH3)3 → Al(CH3)2 + CH3", "log10 of a ceiling on the calculated channels' forward rate per second at 200, 300 and 400 °C": {"ωB97M-V": [-21.6, -14.8, -9.9], "PBE0-D3(BJ)": [-18.9, -12.6, -8.1], "r²SCAN-D4": [-17.6, -11.4, -7.1], "ωB97M(2)": [-21.1, -14.3, -9.6], "CCSD(T)": [-20.3, -13.7, -9.0]}}, "H2": {"fastest_at_400_°C": "H2 → 2 H", "log10 of a ceiling on the calculated channels' forward rate per second at 200, 300 and 400 °C": {"ωB97M-V": [-39.8, -31.6, -25.8], "PBE0-D3(BJ)": [-38.0, -30.1, -24.5], "r²SCAN-D4": [-39.4, -31.3, -25.6], "ωB97M(2)": [-39.8, -31.6, -25.8], "CCSD(T)": [-40.2, -31.9, -26.1]}}}}, "simulated_growth": {"about": "Simulated every 25 °C. Growth is the metal's atoms a nm² in the last cycle, and counts from 0.15. It's unlimited, as in chemical vapour deposition, if it's over 30 or if a dose of the precursor by itself still deposits over a quarter as much after 200 to 1,900 s of it, on the shared steps, which lack any traps or routes that this cycle's add. That deposit may then still be changing, by tenfold or more. What one reactant deposits otherwise is named at about that share, and etching is a net loss of the metal. Such rates assume an endless supply of gas. Self-limited growth needn't be saturated, since the cycle may clear the residues that stop a reactant by itself. A window is where growth is self-limited, the metal's share of the deposit is within 9 at.% of the film's, the precursor doesn't go on depositing with its residues, and no foreign solid is named. One is named only if it's favoured at the end of every dose (in unlimited growth, of the precursor's), among the elements and the incomplete set of compounds, nearly all binary, that were calculated. The face also has to hold over one atom a nm² of each of its foreign elements, even if only in whole ligands, so a solid may be favoured within a window too. Of several, the one that gains most for each of its atoms is named, though another may be more stable. All four functionals put every checked deposition from a halide, a carbonyl or RuO4 too far uphill, by about half of its enthalpy's mean size, so a lack of growth, or etching, may be false even where they agree.", "doubt": "Any metal from the precursor by itself grows at this compound face's rates, though it would soon cover the face, so such growth may be false. The precursor's carbon has no sink in the model's main runs, so any that stays shuts the face, and limits the growth by assumption. A lack of deposition by the precursor alone, or a window's upper end, is therefore no sign that it's stable. In the other limit, if its carbon can also become graphite with no barrier, which may be too easy, the precursor alone first goes on depositing at 50 °C in rev-vdW-DF2. Only bare C atoms and chains become graphite, so any other fragments can jam the face, and delay that by over 100 K.", "rev-vdW-DF2": {"outcomes": {"50 to 325 °C": "unlimited growth, off the film's composition, with solid C favoured", "350 to 500 °C": "unlimited growth, off the film's composition, with solid Al2O3 favoured", "525 to 650 °C": "unlimited growth, off the film's composition, with solid C favoured"}, "°C": [100, 150, 200, 250, 300, 350, 400], "Ni in a cycle": [15, 400, 4400, 49000, 170000, 160000, 160000], "Al in a cycle": [0.015, 0.33, 2.4, 7.2, 19, 150, 1000], "Ni from the precursor alone, with no sink for its carbon": [14, 410, 6800, 63000, 170000, 160000, 160000], "Ni from the precursor alone, if its residues can form solids, and its carbon graphite, with no barrier": [14, 410, 6800, 63000, 170000, 160000, 160000], "atoms from Al(CH3)3 alone, in one dose after a long exposure of the clean face": [0, 0, 0, 0.063, 0.47, 0.084, 0.034], "C left in broken ligands by its first dose": [0, 0, 0, 0, 0, 0.34, 0.61]}, "r²SCAN+rVV10": {"outcomes": {"50 °C": "no growth of NiAl, with solid C favoured", "75 to 375 °C": "unlimited growth, off the film's composition, with solid C favoured", "400 to 500 °C": "unlimited growth, off the film's composition, with solid Al2O3 favoured", "525 to 650 °C": "unlimited growth, off the film's composition, with solid C favoured"}, "°C": [100, 150, 200, 250, 300, 350, 400], "Ni in a cycle": [4.0, 72, 1300, 15000, 100000, 160000, 160000], "Al in a cycle": [0, 0.18, 2.9, 8.2, 8.7, 11, 39], "Ni from the precursor alone, with no sink for its carbon": [2.5, 72, 1400, 15000, 100000, 160000, 160000], "Ni from the precursor alone, if its residues can form solids, and its carbon graphite, with no barrier": [2.5, 72, 1400, 15000, 100000, 160000, 160000], "atoms from Al(CH3)3 alone, in one dose after a long exposure of the clean face": [0, 0, 0, 0, 0.028, 0.19, 0.07], "C left in broken ligands by its first dose": [0, 0, 0, 0, 0, 0.044, 1.4], "at_50_°C_where_the_cycles_give_no_growth": {"left_on_each_nm2": {"Al(CH3)*": 5.0, "Ni(CO)2*": 1.9, "C2H2*": 1.5, "H*": 1.1}, "most_limiting_step": "CO* → CO(g), in the dose and purge of Ni(CO)4. Its barrier on the bare face is 1.47 eV. Made ten times faster both ways, it raises the growth a few cycles later from 0.042 to 0.22, the most of 11 tried that pile up no residue. Over the last 20 of 200 more cycles the mean growth is 0.18 with that haste, and 0.042 without."}}, "optB88-vdW": {"outcomes": {"50 to 325 °C": "unlimited growth, off the film's composition, with solid C favoured", "350 to 575 °C": "unlimited growth, off the film's composition, with solid Al2O3 favoured", "600 to 650 °C": "unlimited growth, off the film's composition, with solid C favoured"}, "°C": [100, 150, 200, 250, 300, 350, 400], "Ni in a cycle": [19, 520, 3400, 40000, 170000, 160000, 160000], "Al in a cycle": [0.01, 0.34, 2.3, 5.4, 21, 140, 66], "Ni from the precursor alone, with no sink for its carbon": [18, 520, 8400, 74000, 170000, 160000, 160000], "Ni from the precursor alone, if its residues can form solids, and its carbon graphite, with no barrier": [18, 520, 8400, 74000, 170000, 160000, 160000], "atoms from Al(CH3)3 alone, in one dose after a long exposure of the clean face": [0, 0, 0, 0, 0.026, 0.067, 0.043], "C left in broken ligands by its first dose": [0, 0, 0, 0, 0, 0.24, 0.41]}, "RPBE": {"outcomes": {"50 to 375 °C": "unlimited growth, off the film's composition, with solid C favoured", "400 to 650 °C": "unlimited growth, off the film's composition"}, "°C": [100, 150, 200, 250, 300, 350, 400], "Ni in a cycle": [52, 880, 4600, 8100, 6400, 4200, 3000], "Al in a cycle": [0, 0, 0, 0.0086, 0.11, 0.68, 1.8], "Ni from the precursor alone, with no sink for its carbon": [52, 890, 4600, 8100, 6400, 4200, 3000], "Ni from the precursor alone, if its residues can form solids, and its carbon graphite, with no barrier": [52, 890, 4600, 8100, 6400, 4200, 3000], "atoms from Al(CH3)3 alone, in one dose after a long exposure of the clean face": [0, 0, 0, 0, 0.013, 0.033, 0.061], "C left in broken ligands by its first dose": [0, 0, 0, 0, 0, 0, 0]}, "rev-vdW-DF2, if every adsorbate crowds every other": {"50 °C": "unlimited growth, off the film's composition, with solid Al2O3 favoured", "75 to 325 °C": "unlimited growth, off the film's composition, with solid C favoured", "350 to 525 °C": "unlimited growth, off the film's composition, with solid Al2O3 favoured", "550 to 625 °C": "unlimited growth, off the film's composition, with solid C favoured", "650 °C": "unlimited growth, off the film's composition"}}, "one_simulated_cycle": {"about": "Cycle 100 of rev-vdW-DF2's simulation at 50 °C, on each nm². Only the largest amounts are given.", "doses": [{"dose": "Ni(CO)4", "gases_given_off_less_taken_up": {"CO(g)": 1.2, "Ni(CO)4(g)": -0.32, "H2(g)": 0.018, "C2H2(g)": 0.0058}, "left_after_its_purge": {"Al(CH3)*": 6.5, "Ni(CO)2*": 3.9, "Ni*": 0.077, "CO*": 0.063}, "change_in_solids": {"Ni(s)": 0.14}}, {"dose": "Al(CH3)3", "gases_given_off_less_taken_up": {"CO(g)": 0.051, "H2(g)": 0.04, "Al(CH3)3(g)": -0.02}, "left_after_its_purge": {"Al(CH3)*": 6.5, "Ni(CO)2*": 3.8, "CO*": 0.15, "Ni*": 0.077}, "change_in_solids": {"Ni(s)": 0.076}}, {"dose": "H2", "gases_given_off_less_taken_up": {"H2(g)": -0.047, "CO(g)": 0.024, "Al(CH3)3(g)": 0.015}, "left_after_its_purge": {"Al(CH3)*": 6.5, "Ni(CO)2*": 3.7, "CO*": 0.32, "Ni*": 0.077, "H*": 0.06}, "change_in_solids": {"Ni(s)": 0.096}}], "atoms_still_piling_up_in_each_cycle": {"H": 0.014, "Al": 0.0051}}, "simulated_window_up_to_400_°C": {"rev-vdW-DF2": "none", "r²SCAN+rVV10": "none", "optB88-vdW": "none", "RPBE": "none", "agreement": "No functional has one.", "rev-vdW-DF2, if every adsorbate crowds every other": "none"}}